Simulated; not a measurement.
{"formula": "Zr3Cu4Si4", "space_group": "Immm", "property": "plasma frequency and Fermi velocity", "method": {"name": "r²SCAN", "program": "The DFT code and BoltzTraP2 26.3.1", "known_error": "In our tests on 28 metals, its plasma frequencies missed the measured ones by 13% in the median and were mostly too high, most of all in the magnets Fe and FeSn, at 1.7 and 2.6 times the measured."}, "notes": ["BoltzTraP2 interpolated the bands from 605 irreducible k-points. The sums over the Fermi surface are at 300 K, without spin–orbit coupling. The plasma frequency is Drude's, unscreened. All electrons are taken to have one mean free path λ, which isn't calculated. Correlations that make electrons heavier are left out.", "The remaining notes are on the crystal's structure and ground state.", "A crystal with this formula and space group has been made, but this one began from another, predicted structure, and needn't have the same arrangement of atoms."], "structure": {"cell": {"a": 3.701, "b": 3.84, "c": 23.479}, "sites": [["Zr", "2a", 0, 0, 0], ["Zr", "4j", 0.5, 0, 0.3549], ["Cu", "4i", 0, 0, 0.2513], ["Cu", "4j", 0.5, 0, 0.0955], ["Si", "4i", 0, 0, 0.4508], ["Si", "4j", 0.5, 0, 0.19]], "relaxed_in": "r²SCAN", "starting_structure": "a calculated one from the Alexandria database"}, "values": {"plasma_frequency_eV": 3.68, "rms_fermi_velocity_1e5_m_per_s": 5.13, "resistivity_times_mean_free_path_1e-16_ohm_m2": 19.5, "lowest_plasma_frequency_eV": 3.47, "highest_plasma_frequency_eV": 3.82, "resistivity_times_mean_free_path_along_best_axis_1e-16_ohm_m2": 18.8, "resistivity_times_mean_free_path_along_worst_axis_1e-16_ohm_m2": 20.5}, "ground_state": {"method": "r²SCAN", "program": "dft", "energy_above_hull_meV_per_atom": 0, "magnetic_order": "none"}, "notes_on_the_results": {"notes": ["The plasma frequency is 3.82 eV along b, 3.73 along c and 3.47 along a, with a root mean square of 3.68. On their own k-mesh, these sums have 0.30 states per eV and atom at the Fermi level.", "The resistivity times λ is 18.8 × 10⁻¹⁶ Ω m² along b, 19.3 along c and 20.5 along a, with a harmonic mean of 19.5."]}, "run_times": {"this_property": ["r²SCAN single point with band energies, 5 runs (11 atoms, 288 k-points): from 10 s (bands at 103 k-points) to 22 s (bands at 605 k-points) on 16 vCPUs (AMD EPYC), summing to 84 s.", "BoltzTraP2, band interpolation and Boltzmann transport, 3 runs (11 atoms, 4 bands): from 4 s (103 irreducible k-points) to 6 s (605 irreducible k-points) on 4 vCPUs (AMD EPYC), summing to 15 s.", "Together these used 23 vCPU-minutes."]}}